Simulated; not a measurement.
{"formula": "CaAu2Bi2", "space_group": "P2_1/m", "property": "optical response and colour of a metal", "method": {"name": "r²SCAN+rVV10", "program": "dft", "known_error": "In our tests on 21 metals, its reflectance near 633 nm missed the measured one by 4 percentage points in the median, but by 19 to 28 in copper, TiN and AuAl₂, and in an earlier test by 38 in VN."}, "notes": ["The spectrum is that of independent particles, without local fields or spin–orbit coupling. The free electrons' damping isn't calculated, but taken as 0.1 eV. The transitions between bands are smeared by 0.1 eV, and their lifetimes, which would smooth peaks and dips, are left out.", "A reflectance is a flat surface's at normal incidence, and the colour is that of its mirror reflection in daylight. They and ε are means over polarisations. The film is free-standing and has that mean ε, and the sunlight is AM1.5G. The sphere is far smaller than the wavelength, and a value for a range is a mean over photon energy. The dip is the lowest clear local minimum from 390 to 750 nm, and its place is only rough.", "r²SCAN+rVV10 puts the filled d bands of Au too high, so any transitions from them begin too low, in a true metal by some tenths of an eV.", "The lowest plasmon is taken as the first energy at which ε₁ rises through zero with an ε₂ under 2, or under 5 if that zero is sharp. The strongest peak of energy loss can lie far higher. Over 8 eV ε₁ often grazes zero, so the plasmon can be many eV wide, and another zero could have counted. Its energy hasn't been tested against measurement."], "caution": "The crystal's structure or ground state is in some doubt; see the notes after the results.", "values": {"unscreened_plasma_energy_of_free_electrons_eV": 2.95, "least_unscreened_plasma_energy_over_polarisations_eV": 1.85, "polarisation_of_plasmon_and_onset": "in the direction in which the crystal conducts best", "lowest_plasmon_eV": 11.6, "interband_onset_eV": null, "reflectance_percent": {"450 nm": 56, "550 nm": 56, "633 nm": 57, "650 nm": 57}, "permittivity_at_633_nm": {"ε1": -0.42, "ε2": 22}, "dip_in_reflectance": {"wavelength_nm": 490, "reflectance_percent": 55}, "interband_ε2": {"0.5 eV": 38, "0.75 eV": 39, "1 eV": 37, "1.25 eV": 39, "1.5 eV": 31, "2 eV": 22, "3 eV": 15, "5 eV": 5.6}, "plasmonic_quality_−ε1/ε2_at_633_nm": 0.02, "colour_CIELAB": {"L*": 80, "a*": 1, "b*": 0, "C*": 1}, "sunlight_absorbed_by_an_opaque_piece_percent": 41, "daylight_through_a_10_nm_film_percent": 21, "width_of_hyperbolic_range_eV": 0.0, "absorption_of_a_small_sphere_in_water_um2_per_um3": {"400 to 700 nm": 14, "700 to 1350 nm": 4.1}, "mean_interband_ε2_from_800_to_2500_nm": 37}, "structure": {"cell": {"a": 4.945, "b": 4.69, "c": 11.527, "beta": 91.22}, "sites": [["Ca", "2e", 0.2142, 0.25, 0.2813], ["Au", "2e", 0.0438, 0.25, 0.8398], ["Au", "2e", 0.8441, 0.25, 0.4785], ["Bi", "2e", 0.3389, 0.25, 0.6385], ["Bi", "2e", 0.7091, 0.25, 1.0276]], "relaxed_in": "r²SCAN+rVV10", "starting_structure": "a calculated one from the Alexandria database"}, "ground_state": {"method": "r²SCAN+rVV10", "program": "dft", "energy_above_hull_meV_per_atom": 92, "magnetic_order": "none"}, "notes_on_the_results": {"notes": ["The free electrons' plasma energy is 2.95 eV (3.7 along b, 3.1 at 3° from a and 1.9 nearly perpendicular to the ab plane). The plasmon is given for light polarised in the direction in which the crystal conducts best. That polarisation's ε₁ first rises through zero at 0.49 eV, but with an ε₂ of 48 that is too damped to count as a plasmon. The lowest zero that is sharp, or has little loss, is the plasmon at 11.60 eV.", "For light polarised in the direction in which the crystal conducts best, the ε₂ of the transitions between bands is already over 1 at 0.3 eV, the lowest energy that is looked at, so no onset is given. A clear window, in which it stays under 1 just above the plasmon, is looked for only where the plasmon lies under 5 eV.", "At 633 nm, by axis, ε is −5.8 + 20i along b, −1.3 + 23i at 14° from a and 5.8 + 24i at 15° from c. Depending on the polarisation, the reflectance runs from 54 to 60%, a contrast of 6 points.", "The absorption of a small sphere of it in water has no strong, clear peak between 0.5 and 5 eV, but rises to 92 μm² per μm³ by 5 eV. The sphere's plasmon needs ε₁ near −3.5 and a small ε₂.", "From 1.16 eV to 2.30 eV, ε₁ is negative for one polarisation and positive for another, and that is the widest of several such stretches. But to count as hyperbolic it has to be larger in size than ε₂ in both, and no such range is 0.05 eV wide. Within that stretch it comes nearest at 1.44 eV, where ε is −8.0 + 31i along b and 8.9 + 29i at 14° from c.", "The remaining notes are on the crystal's structure and ground state.", "The crystal's relaxation moved far from the starting structure."]}, "run_times": {"this_property": ["r²SCAN+rVV10 single point with independent-particle optics (10 atoms, 240 k-points, 120-point k-mesh for the optics, 164 bands, k·p interpolation between the k-points): 51 s on 16 vCPUs (Intel Xeon)."]}}